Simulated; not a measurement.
{"formula": "PdZnInGa", "space_group": "I4mm", "property": "optical response and colour of a metal", "method": {"name": "r²SCAN", "program": "dft", "known_error": "In our tests on 21 metals, its reflectance near 633 nm missed the measured one by 4 percentage points in the median, but by 19 to 28 in copper, TiN and AuAl₂, and in an earlier test by 38 in VN."}, "notes": ["The spectrum is that of independent particles, without local fields or spin–orbit coupling. The free electrons' damping isn't calculated, but taken as 0.1 eV. The transitions between bands are smeared by 0.1 eV, and their lifetimes, which would smooth peaks and dips, are left out.", "A reflectance is a flat surface's at normal incidence, and the colour is that of its mirror reflection in daylight. They and ε are means over polarisations. The film is free-standing and has that mean ε, and the sunlight is AM1.5G. The sphere is far smaller than the wavelength, and a value for a range is a mean over photon energy.", "The lowest plasmon is taken as the first energy at which ε₁ rises through zero with an ε₂ under 2, or under 5 if that zero is sharp. The strongest peak of energy loss can lie far higher. Over 8 eV ε₁ often grazes zero, so the plasmon can be many eV wide, and another zero could have counted. Its energy hasn't been tested against measurement."], "values": {"unscreened_plasma_energy_of_free_electrons_eV": 7.11, "polarisation_of_plasmon_and_onset": "none, as they are those of the mean ε", "lowest_plasmon_eV": 12.65, "interband_onset_eV": null, "reflectance_percent": {"450 nm": 65, "550 nm": 68, "633 nm": 68, "650 nm": 68}, "permittivity_at_633_nm": {"ε1": -13, "ε2": 21}, "interband_ε2": {"0.5 eV": 30, "0.75 eV": 41, "1 eV": 62, "1.25 eV": 39, "1.5 eV": 22, "2 eV": 20, "3 eV": 13, "5 eV": 5.1}, "plasmonic_quality_−ε1/ε2_at_633_nm": 0.61, "colour_CIELAB": {"L*": 86, "a*": 0, "b*": 2, "C*": 2}, "sunlight_absorbed_by_an_opaque_piece_percent": 27, "daylight_through_a_10_nm_film_percent": 21, "width_of_hyperbolic_range_eV": 0.0, "absorption_of_a_small_sphere_in_water_um2_per_um3": {"400 to 700 nm": 14, "700 to 1350 nm": 3.0}, "mean_interband_ε2_from_800_to_2500_nm": 41}, "structure": {"cell": {"a": 3.086, "c": 15.169}, "sites": [["Pd", "2a", 0, 0, 0], ["Zn", "2a", 0, 0, 0.3995], ["In", "2a", 0, 0, 0.7712], ["Ga", "2a", 0, 0, 0.593]], "relaxed_in": "r²SCAN", "starting_structure": "a calculated one from the Alexandria database"}, "ground_state": {"method": "r²SCAN", "program": "dft", "energy_above_hull_meV_per_atom": 109, "magnetic_order": "none"}, "notes_on_the_results": {"notes": ["With the transitions between bands, the lowest plasmon lies at 12.65 eV, where the mean ε₁ rises through zero and ε₂, with the free electrons' part, is 0.90.", "Up to 8 eV, the mean ε₂ of the transitions between bands has a local peak of 64 at 1.0 eV. It is already over 1 at 0.3 eV, the lowest energy that is looked at, so no onset is given. A clear window, in which it stays under 1 just above the plasmon, is looked for only where the plasmon lies under 5 eV.", "At 633 nm, depending on the polarisation, it reflects 67% across c and 70% along c, a contrast of 3 points.", "The absorption of a small sphere of it in water has no strong, clear peak between 0.5 and 5 eV, but rises to 100 μm² per μm³ by 5 eV. The sphere's plasmon needs ε₁ near −3.5 and a small ε₂.", "The remaining notes are on the crystal's structure and ground state.", "The crystal's relaxation began in space group Cm with 4 atoms in the primitive cell, and ended within 0.03 Å of the higher symmetry of space group I4mm."]}, "run_times": {"this_property": ["r²SCAN single point with independent-particle optics (4 atoms, 800 k-points, 56 bands, k·p interpolation between the k-points): 2.1 min on 4 vCPUs (Intel Xeon)."]}}